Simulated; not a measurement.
{"formula": "Ni2NbSn", "space_group": "Fm-3m", "property": "relaxed structure and ground state", "method": {"name": "RPBE", "program": "dft", "in_general": "The crystal is relaxed with density functional theory in a plane-wave PAW code, using RPBE, a GGA functional, with spin. DFT starts from a learned potential's guess (PET-MAD or PET-OMat) where that lies near the starting structure, and from the starting structure too where the guess goes far. A few collinear magnetic orders are tried wherever a moment survives, and the relaxation keeps the starting symmetry unless such an order lowers it. All this is at 0 K, for perfectly ordered crystals, without zero-point energy, spin–orbit coupling, a Hubbard U or long-range dispersion forces."}, "values": {"volume_Å3_per_atom": 15.23, "density_g_per_cm3": 8.97, "formation_energy_eV_per_atom": -0.174, "band_gap_eV": 0.0, "magnetic_order": "none"}, "structure": {"cell": {"a": 6.246}, "sites": [["Ni", "8c", 0.25, 0.25, 0.25], ["Nb", "4a", 0, 0, 0], ["Sn", "4b", 0.5, 0.5, 0.5]], "relaxed_in": "RPBE", "starting_structure": "a measured one from the Crystallography Open Database", "before_relaxation": {"space_group": "Fm-3m", "cell": {"a": 6.179}, "sites": [["Ni", "8c", 0.25, 0.25, 0.25], ["Nb", "4a", 0, 0, 0], ["Sn", "4b", 0.5, 0.5, 0.5]]}}, "measured": ["Measured at an unlisted temperature: a = 6.179 Å (Wernick et al., Materials Letters 2, 90, 1983; COD 1539316). The relaxed volume is 3.3% larger."], "notes_on_the_results": {"notes": ["Relaxed Ni₂NbSn: space group Fm-3m, 4 atoms in the primitive cell, 15.23 Å³ per atom, 8.97 g/cm³", "Neighbours: Ni has 4 Sn at 2.70 Å, 4 Nb at 2.70 Å and 6 Ni at 3.12 Å. Nb has 8 Ni at 2.70 Å and 6 Sn at 3.12 Å. Sn has 8 Ni at 2.70 Å and 6 Nb at 3.12 Å.", "Formation energy: −0.174 eV per atom, from ferromagnetic fcc Ni (space group Fm-3m), bcc Nb (space group Im-3m) and grey Sn (space group Fd-3m).", "Magnetism: no moments. No lower state came from starting with parallel or opposed spins.", "Band gap (RPBE): none, so it is a metal. The density of states at the Fermi level, averaged over about 0.1 eV, is 0.62 per eV per atom."]}, "run_times": {"this_calculation": ["RPBE single point, 7 runs: from 3 s (4 atoms, 8×8×8 k-mesh, spin-polarised, light settings) to 15 s (8 atoms, 256 k-points, spin-polarised, light settings) on 4 vCPUs (Intel Xeon), summing to 51 s.", "RPBE relaxation, 2 runs (4 atoms): 9 s (9×9×9 k-mesh, 5 steps) and 9 s (15×15×15 k-mesh, 4 steps) on 4 vCPUs (Intel Xeon).", "RPBE single point with band energies (4 atoms, 9×9×9 k-mesh, bands at 132 k-points): 7 s on 4 vCPUs (Intel Xeon).", "Together these used 5.1 vCPU-minutes."]}}